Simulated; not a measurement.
{"formula": "BaIn2Sb", "space_group": "P4mm", "property": "Bader charges", "method": {"name": "r²SCAN+rVV10, with Bader's analysis of the density", "program": "our DFT code", "known_error": "In our tests on over 100 crystals, our DFT code's and VASP's mean charges of an element differed by 0.01 e in the median, and by about 0.3 e at most, in perchlorates, where our DFT code's match a calculation with all the electrons."}, "notes": ["A Bader charge is not an oxidation state: in a salt it's usually smaller, and in an alloy it also counts how the atoms share the space.", "Our own script averages the atoms' charges, and gives any maximum of the density on a bond between two like atoms of a non-metal or metalloid to those atoms.", "Electrons between the atoms, as in an electride, count as an atom's unless the density has a maximum there.", "The values leave out spin–orbit coupling."], "values": {"mean_charges_e": {"Ba": 1.24, "In": -0.05, "Sb": -1.14}, "mean_basin_volumes_Å3": {"Ba": 29.2, "In": 31.2, "Sb": 41.0}}, "structure": {"cell": {"a": 4.564, "c": 6.369}, "sites": [["Ba", "1a", 0, 0, 0], ["In", "2c", 0.5, 0, 0.4528], ["Sb", "1b", 0.5, 0.5, 0.7848]], "relaxed_in": "r²SCAN+rVV10", "starting_structure": "a calculated one from the Alexandria database"}, "ground_state": {"method": "r²SCAN+rVV10", "program": "our DFT code", "energy_above_hull_meV_per_atom": 77, "magnetic_order": "none"}, "run_times": {"this_property": ["Our DFT code, r²SCAN+rVV10 single point with Bader charges (4 atoms, 1,694 k-points): 29 s on 4 vCPUs (AMD EPYC)."]}}